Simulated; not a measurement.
{"property": "binding of a point defect to a dislocation", "host": "Si", "host_structure": "diamond-cubic", "dislocation": "Frank partial of interstitial type", "burgers_vector": "1/3⟨111⟩, 3.14 Å long", "line": "⟨110⟩", "fault_plane": "{111}", "form": "5/7 ring, with every atom fourfold (rings as seen along the line)", "defect": "interstitial Pt", "series": ["Interstitials at the Frank partial of interstitial type in Si, by defect", "Interstitial Pt at the dislocations of Si, by dislocation", "Interstitial Pt at the Frank partial of interstitial type in diamond-cubic elements, by host"], "definition": "The defect's energy in the perfect crystal less that at its best place found at the core, each over the same cell without it, so that a positive value means attraction. The defect is defined by the atoms added and removed, and may take any shape. The main value has the Fermi level at the middle of each method's own gap, and on each side the charge that HSE06 makes stable there, among those found. The cores' own bands keep their filling.", "cell": "A periodic cell of 624 atoms, 15.4 Å long along the line, has two straight dislocations of opposite sign, joined by a ribbon of extrinsic stacking fault. Each lies 19 Å from the nearest other, and the cell was strained to cancel its mean stress, except along the line. One dislocation takes the defect.", "method": "Plane-wave PAW DFT in our DFT code, at 0 K, with no vibrations or spin–orbit coupling. Every run has a cutoff of 330 eV (the middle of its fade, and below the program's default for many elements) and Gaussian smearing of 0.01 eV. r²SCAN relaxed the structures, at its own lattice. The values in HSE06 and a dielectric-dependent r²SCAN hybrid (8.5% exact exchange, which is 1/ε∞ in r²SCAN) are single points on those. Each supercell's energy follows our DFT code's search for lower electronic states, magnetic ones included. The reference is a perfect supercell of 576 atoms with the same length along the line. Forces are under 0.02 eV/Å, at the k-point (¼, ¼, ¼). Charged cells have Kumagai and Oba's correction, with r²SCAN's static permittivity (a mean of 11.7), and the two cells are aligned by the potential at the atoms farthest from the cores. A charge counts only where our own test finds its carriers bound to the defect, and not spread through the cell or along a core. A carrier that only a hybrid's own relaxation would trap is missed.", "search": "At the core the learned potential PET-MAD made 96 relaxations, from unlike hollows and other places and from random leaps. At each charge of the main search another learned potential relaxed 76 starts. In 24 more in all, the interstitial had changed places with a near atom. DFT relaxed 9 structures: the lowest of those, and at other charges its own lowest. The perfect crystal was searched likewise, with 3 in DFT.", "known_errors": "This kind of calculation missed its small check against measurements. In Si, r²SCAN binds neutral O 44% and neutral B 90% more strongly than measured, and neutral Au 53% more weakly, though measurements average over sites. A weaker check of sites, mostly against images of nitride alloys, passed with 9 of 10: in eight cases in GaN, AlN and diamond (four from one experiment) r²SCAN puts the solute on the observed side of the core, as its size alone would, and in GaN it picks the dislocation that gathers more Al, but not the one that gathers more Mg. Binding energies in other hosts, and the charge levels, are unchecked. In 15 repeats, a cell with 1.8 times the atoms changed r²SCAN's binding by 0.025 eV (3%) on average, and by up to 0.08 eV (20%) for a charged dopant in GaAs. In 5, a longer line changed it by 0.016 eV (1%) on average. In 29 random cases, two searches from different seeds, one twice as wide and neither with exchanges of atoms, gave main values within 0.05 eV in 25. For a vacancy and an interstitial in SiC they differed by 0.6 and 0.7 eV (19 and 66%). In 6 cases the energy at some charge differed by over 0.1 eV, so the other charges and the levels are less sure. On 67 bindings in 14 semiconductors, r²SCAN in VASP differed by 0.024 eV (2%) on average, and at most by 0.18 eV (43%), for Cu in InP. That leaves out five in which VASP ended in another spin state, and those in which it gave no value. In 58 tests of r²SCAN, PBEsol and RPBE on small cells, these settings gave forces within 0.5% of those at 600 eV with the default cores.", "charge": {"at_the_core": 0, "in_the_perfect_crystal": 0}, "binding_energy_eV": {"r²SCAN": 1.91, "HSE06": 1.87, "dielectric-dependent r²SCAN hybrid": 1.9}, "agreement": "All find attraction. They span 0.04 eV, or 2% of their mean size.", "by_charge": {"0": {"r²SCAN at the core": "5 Si at 2.32–2.52 Å, 0.0 μB", "r²SCAN in the perfect crystal": "6 Si at 2.40 Å, 0.0 μB", "binding_eV": {"r²SCAN": 1.91, "HSE06": 1.87}}, "−1": {"r²SCAN at the core": "leaves electrons in a band", "r²SCAN in the perfect crystal": "not calculated"}}, "charge_levels": {"about": "Transitions between the charges that count, in eV above the perfect crystal's valence edge, so with no shallow, hydrogen-like ones. HSE06 has only the charges that r²SCAN makes stable, or nearly so, in or near its gap, at the core or in the crystal. The core's are given only within the window in which the clean core stays neutral, as judged by the clean array's bands and by opening a bond to trap two carriers.", "r²SCAN": {"crystal's_gap": 0.77, "in_the_perfect_crystal": "none found", "window": [0.16, 0.42], "at_the_core": "none found", "binding_eV_with_the_Fermi_level_at_the_window's_ends": [1.91, 1.91]}, "HSE06": {"crystal's_gap": 1.15, "in_the_perfect_crystal": "none found", "window": [0.19, 0.8], "at_the_core": "none found", "binding_eV_with_the_Fermi_level_at_the_window's_ends": [1.87, 1.87]}}, "by_place": {"about": "r²SCAN's binding at each unlike place that it relaxed, with the charge 0 there and in the perfect crystal.", "columns": ["x from the core's middle (Å)", "y", "the clean site's volume (% over the crystal's)", "nearest atoms", "binding (eV)"], "rows": [[-1.9, -1.2, 2.5, "5 Si at 2.32–2.52 Å", 1.91], [-2.6, 0.0, 4.3, "6 Si at 2.41–2.62 Å", 1.79], [-1.3, 1.2, 2.4, "5 Si at 2.32–2.82 Å", 1.74], [-2.5, 0.8, 6.6, "6 Si at 2.37–2.96 Å", 1.57], [-0.4, -2.4, 1.9, "6 Si at 2.35–2.80 Å", 1.29]]}, "structures_in_r²SCAN": {"about": "Of the main states. Atoms are given in Å from the guest, with z along the line, and at the core y normal to {111}. The crystal's nearest neighbours are 2.36 Å apart. An interstitial's clean site is the six nearest atoms of the clean cell. A Löwdin charge depends on its basis, and suits only a comparison of the two places.", "clean_core": {"period_ang": 3.85, "in_7.70_ang_of_line": {"rings_of_3_4_5_or_7_atoms": {"5": 4, "7": 6}, "atoms_without_their_four_usual_neighbours": {}}, "shortest_and_longest_bonds_ang": {"Si–Si": [2.26, 2.54]}, "least_and_greatest_bond_angle_deg": [86, 133]}, "at_the_core": {"ang_from_the_core's_middle": 2.2, "side": "away from the extra half-plane (stretched)", "clean_site's_Voronoi_volume_percent_over_the_crystal's": 2.5, "electron's_potential_energy_at_the_clean_site_over_the_far_atoms'_eV": -0.19, "nearest_atoms": "5 Si at 2.32–2.52 Å", "host_atoms_that_moved_over_0.3_bonds": 2, "Lowdin_charge_e": 0.36, "moment_added_to_the_cell_muB": 0.0, "atoms": ["Pt 0.00 0.00 0.00", "Si -1.16 0.11 -2.01", "Si -0.75 1.14 1.97", "Si 0.07 -2.41 -0.19", "Si 1.85 0.84 1.36", "Si 0.44 1.93 -1.55", "Si 2.39 2.38 -0.31", "Si -3.10 0.28 1.76", "Si 1.71 0.66 -3.07", "Si -2.20 -3.10 -0.21", "Si 3.58 -0.81 1.46", "Si 1.07 -3.44 1.71", "Si -3.46 0.16 -2.08", "Si 0.00 0.08 4.04", "Si -0.14 -0.33 -4.05", "Si -0.87 3.67 1.76", "Si 1.05 -3.48 -2.13"]}, "in_the_perfect_crystal": {"nearest_atoms": "6 Si at 2.40 Å", "host_atoms_that_moved_over_0.3_bonds": 0, "Lowdin_charge_e": 0.32, "moment_added_to_the_cell_muB": 0.0, "relaxation_volume_from_the_cell's_pressure_ang3": 14.0, "atoms": ["Pt 0.00 0.00 0.00", "Si 1.77 1.26 -1.03", "Si -0.59 -2.09 -1.03", "Si 0.59 2.09 1.03", "Si -1.77 -1.26 1.03", "Si -1.78 1.26 1.02", "Si 1.78 -1.26 -1.02", "Si -1.65 1.17 -2.85", "Si 1.65 -1.17 2.85", "Si 0.57 1.99 -2.91", "Si -1.68 -1.21 -2.91", "Si 1.68 1.20 2.91", "Si -0.57 -1.99 2.91", "Si -2.81 1.99 -0.96", "Si 2.81 -1.99 0.96"]}}, "run_times": ["r²SCAN relaxation of the host alone in the dipole's cell, with a search for lower electronic states, in our DFT code (624 atoms): 403 s on 32 vCPUs (AMD EPYC).", "a search of a defect's sites and shapes, with the learned potential PET-MAD, 2 runs (576 to 624 atoms): 460 to 493 s each on 16 vCPUs (AMD EPYC).", "r²SCAN relaxation of the defect in the dipole's cell, with a search for lower electronic states, in our DFT code, 9 runs (625 atoms): 39 to 53 s each on one H100.", "relaxations with a learned potential, and not DFT, 9 runs (577 to 625 atoms): 2 to 22 s each on one shared H100.", "r²SCAN relaxation of the host after the guest has left, in the dipole's cell, with a search for lower electronic states, in our DFT code, 2 runs (624 atoms): 29 to 37 s each on one H100.", "HSE06 single point of the defect in the dipole's cell, with a search for lower electronic states, in our DFT code (625 atoms): 59 s on one H100.", "HSE06 single point of the host alone in the dipole's cell, with a search for lower electronic states, in our DFT code (624 atoms): 51 s on one H200.", "r²SCAN relaxation of carriers that the clean core traps, in the dipole's cell, with a search for lower electronic states, in our DFT code, 2 runs (624 atoms): 420 to 443 s each on 32 vCPUs (AMD EPYC).", "dielectric-dependent r²SCAN hybrid single point of the defect in the dipole's cell, with a search for lower electronic states, in our DFT code (625 atoms): 84 s on one H100.", "dielectric-dependent r²SCAN hybrid single point of the host alone in the dipole's cell, with a search for lower electronic states, in our DFT code (624 atoms): 70 s on one H100.", "r²SCAN relaxation of the host alone in the perfect supercell, with a search for lower electronic states, in our DFT code (576 atoms): 321 s on 32 vCPUs (AMD EPYC).", "r²SCAN relaxation of the defect in the perfect supercell, with a search for lower electronic states, in our DFT code, 3 runs (577 atoms): 34 to 40 s each on one H100.", "HSE06 single point of the defect in the perfect supercell, with a search for lower electronic states, in our DFT code (577 atoms): 55 s on one H100.", "HSE06 single point of the host alone in the perfect supercell, with a search for lower electronic states, in our DFT code (576 atoms): 47 s on one H100.", "dielectric-dependent r²SCAN hybrid single point of the defect in the perfect supercell, with a search for lower electronic states, in our DFT code (577 atoms): 65 s on one H100.", "dielectric-dependent r²SCAN hybrid single point of the host alone in the perfect supercell, with a search for lower electronic states, in our DFT code (576 atoms): 56 s on one H200."]}